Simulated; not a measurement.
{"film": "amorphous In–Ga–Zn oxide (In:Ga:Zn = 1:1:2)", "defect": "an oxygen vacancy", "method": "Plane-wave PAW DFT in VASP 6.6.1, with the potentials In_d, Ga_d_GW, Zn, O and H, at 450 eV, in a periodic amorphous cell of about 72 metal atoms, made self-consistent at the one k-point (¼, ¼, ¼). Each run begins with a rough one in PBEsol, which in a charged cell gives a BRMIX warning, as it starts from neutral atoms. Every run is a single point at a structure that r²SCAN relaxed in our DFT code, in a cell that a learned potential had quenched. A defect's structure is a minimum from a search about one site. It needn't be the lowest there, nor its charge the stable one. The cell has one defect for about 100 O, and a uniform background cancels any charge. Its O are matched to the perfect film's by the least movement, which also names any vacant site, and a distance from the defect is from the nearest of that site and its H. r²SCAN and LAK are meta-GGAs, and HSE06 is a screened hybrid. A quadrupole coupling, as NMR sees it, is C_Q = eQV_zz/h, where V_zz is the largest principal value in size of the electric field gradient at the nucleus, with the atoms at rest and no spin. η is that tensor's asymmetry, from 0 to 1, and near 1 the sign of C_Q means little. Q is 2.85783 for ²H, −25.58 for ¹⁷O, 772 for ¹¹⁵In, 107 for ⁷¹Ga and 122 for ⁶⁷Zn, in mb (Pyykkö, Mol. Phys. 116, 1328, 2018), the last good to 8%. The cores are frozen, so their polarisation is left out. The atoms described are any H, any hydroxyl's O, the nearest metal to any H on metal and, where electrons are trapped, the nearby metal or pair of metals whose spheres gain most s electrons in r²SCAN. Beside an H, those must also match the metals that hold the electrons in our DFT code. If that leaves no O or no metal, the most changed one is added, which is that within 4 Å whose 1s level the defect moves most, up or down. In, Ga and Zn count as bonded to O within 2.65, 2.35 and 2.5 Å, and to H within 2.45, 2.2 and 2.25, and H to O within 1.3.", "film's_making": "The film is modelled by 8 cubic, periodic and stoichiometric cells of 162 atoms, with no surface and no hydrogen of their own. A learned potential cooled each from a melt, at 30 K/ps from 1,900 to 700 K, at no pressure. Most compositions were cooled more slowly, but those like this one then tend to crystallise. r²SCAN relaxed the cells to zero pressure, though a cube keeps a shear stress of about 1 GPa, and aged them: it put a vacancy (neutral, and +2) or a proton at each O, or a hydride beside each metal atom, relaxed, undid that and relaxed again, and kept any form that was over 0.04 eV lower with no O–O or metal–metal bond. A wider search can still find lower ones. A sputtered or ALD film isn't made so, and its structure may differ.", "known_errors": "Against PySCF's r²SCAN with all electrons in 11 small molecules, the gradients at In, Ga and Zn were on average 10 to 12% too small with the usual potentials, and 2 to 4% with semicore ones, which free the next s and p shells. With either they were about 4% too small at O, and 3% too large at H. In four cells of amorphous InGaZnO₄, semicore potentials raised In's by 10%, Ga's by 9% and Zn's by 4%. No value here is corrected for that. In five defects' cells with the usual potentials, a cutoff of 600 eV or four k-points moved an element's in r²SCAN by under 1% on average. No larger cell was tried, and no second code has repeated a film.", "lab_check": "Against seven measured couplings of Zn, Ga and O in crystalline oxides and hydroxides, r²SCAN's median miss was 20%, which misses our bar of 15%, LAK's 20% and HSE06's 18%. r²SCAN's were 20 to 26% too small at three Ga, 43% at the one Zn, and up to 17% too large at three O. With semicore potentials, which we tried afterwards, its median miss was 18%. We found none at In or H, or in a film.", "series": "Quadrupole couplings: oxygen vacancies in amorphous In–Ga–Zn oxide (In:Ga:Zn = 1:1:2)", "cell": {"name": "cell 8, site 133", "atoms_with_no_defect": "In18 Ga18 Zn36 O90", "side_Å": 12.73, "film's_density_g/cm³": 5.67}, "charge": "+2", "metals_about_the_vacant_site_in_the_perfect_film": "GaZn3", "atoms_within_4_Å_of_the_defect_or_described_below,_by_their_numbers_in_this_cell,_xyz_in_Å": "the vacant site: 0.00 0.00 0.00; Zn 65: -1.11 0.73 -1.66; Zn 47: 0.77 2.07 0.75; O 132: -0.04 2.15 -1.06; O 127: -2.29 -0.33 1.13; O 82: 2.49 -0.84 0.08; Ga 25: -1.35 -1.69 1.90; O 81: -0.33 1.69 2.38; Zn 43: 2.16 -1.02 -1.72; O 105: 0.60 -2.58 -1.75; O 119: 0.11 -1.44 2.88; Zn 42: -2.25 1.36 2.15; O 74: -0.74 0.00 -3.42; Ga 35: -1.01 -3.22 -0.98; O 103: -1.32 -3.17 0.83; O 155: -2.98 0.48 -1.86; O 80: 2.09 0.61 -2.81; Zn 41: 0.37 0.30 3.57; O 77: -2.43 -2.21 -1.59; O 106: 2.62 1.92 1.85; Zn 59: 3.59 0.43 1.02; In 16: -3.65 -1.05 -0.34; Zn 44: -0.09 -1.78 -3.42", "about_this_form": ["A wider search in r²SCAN has since found a lower form at this site and charge."], "nuclei": [{"nucleus": "¹⁷O of atom 132", "is": "the most changed O within 4 Å", "neighbours_(and_how_many_O_each_metal_has)": "Zn at 1.88 Å (3 O), Zn at 1.99 Å (4 O), In at 2.25 Å (6 O), In at 2.53 Å (5 O)", "from_the_defect_Å": 2.4, "in_the_perfect_film": "Zn at 1.97 Å (4 O), Zn at 2.07 Å (5 O), In at 2.13 Å (6 O), In at 2.29 Å (6 O)", "moved_from_there_Å": 0.3, "in_the_perfect_film_in_r²SCAN": {"C_Q_MHz": 1.49, "η": 0.99}, "C_Q_MHz": {"r²SCAN": 2.78, "LAK": 2.6, "HSE06": 2.87}, "η": {"r²SCAN": 0.53, "LAK": 0.52, "HSE06": 0.56}}, {"nucleus": "⁶⁷Zn of atom 65", "is": "the most changed metal within 4 Å", "neighbours": "O at 1.88, 1.89 and 1.95 Å; nearest metal In at 2.95 Å", "from_the_defect_Å": 2.12, "in_the_perfect_film": "O at 1.90, 1.97, 1.97 and 2.04 Å; nearest metal Zn at 2.96 Å", "moved_from_there_Å": 0.2, "in_the_perfect_film_in_r²SCAN": {"C_Q_MHz": -21.7, "η": 0.7}, "C_Q_MHz": {"r²SCAN": 49.5, "LAK": 50.1, "HSE06": 50.2}, "η": {"r²SCAN": 0.42, "LAK": 0.41, "HSE06": 0.46}}], "other_atoms_within_4_Å": {"columns": "the atom (and its neighbours), its distance from the defect in Å, C_Q in MHz in the perfect film in r²SCAN, the same here in r²SCAN, LAK and HSE06, and η here in r²SCAN", "rows": ["Zn 47 (4 O, was 5 O) 2.33 29.1 -16.3 -16.5 -17.0 0.89", "O 127 (InGaZn, was In2GaZn) 2.58 3.07 3.65 3.29 3.89 0.53", "O 82 (InZn2) 2.63 3.82 3.62 3.26 3.80 0.32", "Ga 25 (4 O) 2.88 -11.9 30.4 30.5 31.8 0.60", "O 81 (Zn4) 2.94 -1.84 -1.24 -1.26 -1.23 0.81", "Zn 43 (4 O) 2.95 -24.7 -27.2 -27.4 -28.4 0.96", "O 105 (GaZn3) 3.17 -3.23 3.79 3.58 3.95 0.82", "O 119 (GaZn2) 3.22 4.77 4.85 4.43 5.04 0.20", "Zn 42 (4 O) 3.39 -12.2 -10.6 -10.8 -11.2 0.67", "O 74 (InZn2, was In2Zn2) 3.50 2.14 2.87 2.67 2.99 0.33", "Ga 35 (4 O) 3.51 -7.7 8.0 8.0 8.4 0.57", "O 103 (Ga2Zn) 3.54 4.62 4.63 4.38 4.76 0.63", "O 155 (In2Zn2) 3.54 2.08 1.70 1.63 1.78 0.49", "O 80 (InGaZn, was InGaZn2) 3.56 3.80 6.17 5.73 6.44 0.29", "Zn 41 (4 O) 3.60 20.7 24.5 25.1 24.9 0.08", "O 77 (InGaZn) 3.65 -4.68 -4.79 -4.54 -5.01 0.73", "O 106 (InGaZn2) 3.74 2.96 -3.01 -2.97 -3.06 0.95", "Zn 59 (4 O) 3.76 -21.9 -18.8 -19.0 -19.6 0.64", "In 16 (5 O) 3.81 242 197 196 209 0.78", "Zn 44 (4 O) 3.86 28.4 34.0 34.6 34.3 0.35"]}, "run_times": ["r²SCAN ground state, with core levels and field gradients, in VASP, 2 runs (161 to 162 atoms): 487 to 724 s each on 16 vCPUs (AMD EPYC).", "LAK ground state, with core levels and field gradients, in VASP (161 atoms): 687 s on 16 vCPUs (AMD EPYC).", "HSE06 ground state, with core levels and field gradients, in VASP (161 atoms): 3,153 s on 16 vCPUs (AMD EPYC)."]}